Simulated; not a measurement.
{"formula": "Mo2Mn21C6", "space_group": "Fm-3m", "property": "plasma frequency and Fermi velocity", "method": {"name": "r²SCAN", "program": "The DFT code and BoltzTraP2 26.3.1", "known_error": "In our tests on 28 metals, its plasma frequencies missed the measured ones by 13% in the median and were mostly too high, most of all in the magnets Fe and FeSn, at 1.7 and 2.6 times the measured."}, "notes": ["BoltzTraP2 interpolated the bands from 476 irreducible k-points. The sums over the Fermi surface are at 300 K, without spin–orbit coupling, averaged over magnetic domains. The plasma frequency is Drude's, unscreened. All electrons are taken to have one mean free path λ, which isn't calculated. Correlations that make electrons heavier are left out.", "These are the figures of the magnetic order that is given, and can change much with that order.", "The remaining notes are on the crystal's structure and ground state.", "A non-collinear magnetic order, of which none was calculated, may be lower.", "r²SCAN can give a metal moments that are too large, or that the real one lacks, and can choose the wrong order.", "r²SCAN's large moments on Mn made several metals' volumes over 5% too large in our tests."], "caution": "The crystal's structure or ground state is in some doubt; see the notes after the results.", "values": {"plasma_frequency_eV": 1.13, "rms_fermi_velocity_1e5_m_per_s": 1.14, "resistivity_times_mean_free_path_1e-16_ohm_m2": 48.8, "spin_polarisation_of_current_percent": 47}, "structure": {"cell": {"a": 10.692}, "sites": [["Mo", "8c", 0.25, 0.25, 0.25], ["Mn", "4a", 0, 0, 0], ["Mn", "32f", 0.384, 0.384, 0.384], ["Mn", "48h", 0, 0.1704, 0.1704], ["C", "24e", 0.2804, 0, 0]], "relaxed_in": "r²SCAN", "starting_structure": "a calculated one from the Alexandria database"}, "ground_state": {"method": "r²SCAN", "program": "dft", "energy_above_hull_meV_per_atom": 100, "magnetic_order": "ferrimagnetic", "kind_of_order_is_decided_in_this_method": false}, "notes_on_the_results": {"notes": ["The mean plasma frequency is 0.97 eV for the majority spin and 0.58 eV for the minority spin, which add in squares. In these sums the two spins have 0.24 and 0.16 states per eV and atom, with root-mean-square velocities of 1.26 and 0.94 × 10⁵ m/s. With one relaxation time, the current's spin polarisation is 47%, in favour of the majority spin.", "The remaining notes are on the crystal's structure and ground state.", "The magnetic order is undecided, since the lowest states are too close to rank with confidence.", "In its magnetic order, a distortion strains the crystal by up to 0.7% and shifts atoms by up to 0.08 Å, which is averaged out in the structure that is given."]}, "run_times": {"this_property": ["r²SCAN single point with band energies, 8 runs (29 atoms, 300 k-points, spin-polarised): from 5.0 min (bands at 160 k-points) to 7.7 min (bands at 238 k-points) on 16 vCPUs (Intel Xeon), summing to 51 min.", "BoltzTraP2, band interpolation and Boltzmann transport, 3 runs (29 atoms, 22 bands): from 8 s (476 irreducible k-points) to 9 s (205 irreducible k-points) on 4 vCPUs, summing to 26 s.", "Together these used 14 vCPU-hours."]}}